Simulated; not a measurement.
{"material": "MoNi₃ on β-Ga₂O₃(001)", "family": "contacts to zinc oxide and gallium oxide", "design": {"semiconductor": "beta-Ga2O3", "face": "(001)", "contact": "MoNi3"}, "name": "MoNi₃ on β-Ga₂O₃(001)", "semiconductor": "beta-Ga2O3", "semiconductor_face": "(001)", "contact": "MoNi3", "contact_structure": "relaxed from COD 1522820", "contact_space_group": "Pmmn", "spin": "none, so any magnetic order is left out", "terminating_element": null, "segregated_element": null, "method": "Periodic cells of alternating semiconductor and contact, each with two interfaces and its own orientation of the contact, which takes the strain. The learned potential PET-MAD chose each cell's endings and arrangement. The DFT code then relaxed all but the semiconductor's middle in r²SCAN (PAW, 480 eV). A barrier joins r²SCAN's Fermi level to the bulk's HSE06 band edges through the electrostatic potential in that middle. It and the interface energy are means of the cell's two interfaces. The interface energy is against the bulk semiconductor and the strained contact, whose strain energy is the learned potential's, at the chemical potentials given, which are in the middle of any range that is left free, and against the pure element for any added atoms. That with no reservoir has each cell at the potentials that favour it least, of those that the two crystals allow. A relaxation has settled once its forces are under 0.12 eV/Å and the next step promises under 0.03 eV, or once they are under 0.35 eV/Å and two steps have gained under 0.03 eV.", "check_against_measurements": {"summary": "This method failed its comparison with measurements on such contacts. Against published electron barriers of 28 contacts on ZnO and β-Ga₂O₃, it was 0.57 eV off (root mean square), and 0.28 eV too low on average. The difference between two contacts was 0.75 eV off, which is worse than the 0.25 eV of predicting none, as it makes barriers vary with the metal far more than measured ones do. Compounds and interface energies are unchecked. That comparison came before the search was made to favour stoichiometric faces, and a rerun of most of its cases was still worse than predicting none. The calculated gaps of ZnO and β-Ga₂O₃ are only 2.50 and 4.19 eV, against a measured 3.35 (as quoted in Allen's thesis, University of Canterbury, 2008) and 4.88 (as quoted by Mock et al., Physical Review B 96, 245205, 2017), so hole barriers are probably too low. So these values are this method's, and aren't known to be a real contact's.", "properties": {}}, "notes": ["every interface is clean and at 0 K; the search lets the outer 3 to 4 Å of each crystal mix, which for a reactive metal can take up most or all of the contact, as that may be only 11 Å thick", "the search is short and can miss the lowest arrangement, and the barriers have no image lowering or band bending", "the k-mesh is shifted to leave out the zone's centre, so states at a band's very edge aren't sampled; a negative barrier means that the Fermi level lies in the band, and its size is rough", "in choosing the cells, any more or less O than a stoichiometric face has was priced at whichever end of the semiconductor's range of chemical potentials favours it least"], "caution": "Some of these results are doubtful; see the notes after them.", "electron_barrier_eV": 0.79, "hole_barrier_eV": 3.4, "hse06_band_gap_eV": 4.19, "interface_energy_J_per_m2": 2.2, "interface_energy_with_no_reservoir_J_per_m2": 2.23, "values_are": "means over the cells", "cells_without_a_result": 0, "barrier_standard_error_eV": 0.14, "barrier_standard_error_is": "from the 0.27 eV by which such a contact's cells usually scatter", "chemical_potentials_against_the_elements_eV": {"Ga": -2.61, "O": -1.74, "Mo": -0.11, "Ni": -0.04}, "cells": [{"contact_face": "(010)", "contact_strains_percent": [2.8, -2.5], "area_angstrom2": 74.5, "formula": "Ga64Mo20Ni68O96", "electron_barrier_eV": 0.75, "hole_barrier_eV": 3.43, "interface_energy_J_per_m2": 2.15, "k_mesh": [4, 2, 1], "largest_force_eV_per_angstrom": 0.051, "relaxation_settled": true, "thickest_mixed_layer_angstrom": 0.0, "contact_atoms": 88, "contact_atoms_over_3.6_angstrom_from_the_semiconductors": 56, "structure_from_the_learned_potential": {"lattice_angstrom": [[-6.077, 0.0, 0.0], [0.0, -12.256, 0.0], [2.697, -3.333, 36.366]], "species": ["Ni", "Ni", "Ni", "Ni", "Ni", "Ni", "Ni", "Ni", "Mo", "Ni", "Ni", "Mo", "Mo", "Ni", "Ni", "Mo", "Ni", "Ni", "Ni", "Ni", "Ni", "Ni", "Ni", "Ni", "O", "O", "O", "O", "Ga", "Ga", "Ga", "Ga", "O", "O", "O", "O", "Ga", "Ga", "Ga", "Ga", "O", "O", "O", "O", "O", "O", "O", "O", "Ga", "Ga", "Ga", "Ga", "O", "O", "O", "O", "Ga", "Ga", "Ga", "Ga", "O", "O", "O", "O", "O", "O", "O", "O", "Ga", "Ga", "Ga", "Ga", "O", "O", "O", "O", "Ga", "Ga", "Ga", "Ga", "O", "O", "O", "O", "O", "O", "O", "O", "Ga", "Ga", "Ga", "Ga", "O", "O", "O", "O", "Ga", "Ga", "Ga", "Ga", "O", "O", "O", "O", "O", "O", "O", "O", "Ga", "Ga", "Ga", "Ga", "O", "O", "O", "O", "Ga", "Ga", "Ga", "Ga", "O", "O", "O", "O", "O", "O", "O", "O", "Ga", "Ga", "Ga", "Ga", "O", "O", "O", "O", "Ga", "Ga", "Ga", "Ga", "O", "O", "O", "O", "O", "O", "O", "O", "Ga", "Ga", "Ga", "Ga", "O", "O", "O", "O", "Ga", "Ga", "Ga", "Ga", "O", "O", "O", "O", "O", "O", "O", "O", "Ga", "Ga", "Ga", "Ga", "O", "O", "O", "O", "Ga", "Ga", "Ga", "Ga", "O", "O", "O", "O", "Ni", "Ni", "Ni", "Ni", "Ni", "Ni", "Ni", "Ni", "Mo", "Ni", "Ni", "Mo", "Mo", "Ni", "Ni", "Mo", "Ni", "Ni", "Ni", "Ni", "Ni", "Ni", "Ni", "Ni", "Ni", "Ni", "Ni", "Ni", "Mo", "Mo", "Mo", "Mo", "Ni", "Ni", "Ni", "Ni", "Ni", "Ni", "Ni", "Ni", "Mo", "Mo", "Mo", "Mo", "Ni", "Ni", "Ni", "Ni", "Ni", "Ni", "Ni", "Ni", "Ni", "Ni", "Ni", "Ni", "Ni", "Ni", "Ni", "Ni", "Mo", "Mo", "Mo", "Mo"], "cartesian_positions_angstrom": [[-4.448, -10.138, -14.5], [-1.942, -10.677, -14.502], [-4.995, -7.612, -14.477], [-1.37, -0.992, -14.5], [-4.968, -1.531, -14.452], [-4.467, -4.036, -14.42], [-1.374, -7.065, -14.4], [-1.908, -4.58, -14.399], [-5.941, -11.692, -13.317], [-3.379, -12.236, -13.309], [-3.474, -6.066, -13.215], [-2.884, -2.464, -13.21], [-2.927, -8.664, -13.16], [-0.426, -9.148, -13.161], [-0.411, -2.997, -13.116], [-5.94, -5.564, -13.038], [-1.838, -10.808, -12.128], [-4.959, -7.743, -12.086], [-4.457, -3.852, -12.052], [-4.378, -10.379, -12.048], [-2.015, -4.557, -11.97], [-1.358, -1.026, -11.966], [-4.867, -1.274, -11.944], [-1.591, -7.151, -11.887], [-5.725, -6.198, -11.094], [-2.722, -5.995, -10.741], [-4.624, -11.956, -10.739], [-1.578, -11.975, -10.638], [-3.013, -2.575, -10.399], [-0.011, -2.619, -10.364], [-1.535, -8.869, -10.242], [-4.594, -8.898, -10.117], [-1.477, -3.788, -10.08], [-4.541, -3.838, -10.053], [-3.048, -9.865, -9.704], [-0.058, -9.849, -9.66], [-4.467, -5.714, -9.589], [-0.03, -11.747, -9.44], [-3.096, -11.772, -9.431], [-1.536, -5.608, -9.292], [-3.062, -1.439, -8.895], [-0.014, -1.431, -8.868], [-4.521, -7.52, -8.826], [-1.479, -7.543, -8.798], [-6.038, -5.476, -8.221], [-3.058, -5.479, -8.114], [-4.572, -11.646, -8.073], [-1.542, -11.661, -8.061], [-4.577, -1.305, -7.438], [-1.522, -1.303, -7.435], [-6.069, -7.428, -7.416], [-3.027, -7.417, -7.39], [-1.519, -3.233, -7.228], [-4.567, -3.212, -7.203], [-3.034, -9.304, -7.052], [-6.064, -9.306, -7.033], [-6.072, -4.175, -6.818], [-1.512, -10.304, -6.78], [-3.051, -4.141, -6.784], [-4.549, -10.304, -6.763], [-4.561, -7.011, -6.271], [-3.048, -0.994, -6.292], [-1.507, -6.993, -6.265], [-0.007, -0.97, -6.28], [-4.554, -10.806, -5.018], [-3.04, -4.632, -5.039], [-1.52, -10.793, -5.024], [-0.0, -4.635, -5.056], [-4.557, -7.505, -4.484], [-3.038, -1.377, -4.484], [-1.519, -7.505, -4.484], [0.0, -1.377, -4.484], [-4.557, -2.371, -4.196], [-3.038, -8.498, -4.196], [-1.519, -2.371, -4.196], [0.0, -8.498, -4.196], [-4.557, -4.28, -3.866], [-3.038, -10.408, -3.866], [-1.519, -4.28, -3.866], [0.0, -10.408, -3.866], [-4.557, -6.171, -3.178], [-3.038, -0.043, -3.178], [-1.519, -6.171, -3.178], [0.0, -0.043, -3.178], [-4.557, -10.242, -2.462], [-3.038, -4.115, -2.462], [-1.519, -10.242, -2.462], [0.0, -4.115, -2.462], [-4.557, -12.133, -1.775], [-3.038, -6.005, -1.775], [-1.519, -12.133, -1.775], [0.0, -6.005, -1.775], [-4.557, -1.787, -1.445], [-3.038, -7.915, -1.445], [-1.519, -1.787, -1.445], [0.0, -7.915, -1.445], [-4.557, -8.908, -1.156], [-3.038, -2.78, -1.156], [-1.519, -8.908, -1.156], [0.0, -2.78, -1.156], [-4.557, -5.652, -0.616], [-3.038, -11.78, -0.616], [-1.519, -5.652, -0.616], [0.0, -11.78, -0.616], [-4.557, -9.376, 0.616], [-3.038, -3.248, 0.616], [-1.519, -9.376, 0.616], [0.0, -3.248, 0.616], [-4.557, -6.119, 1.156], [-3.038, -12.247, 1.156], [-1.519, -6.119, 1.156], [0.0, -12.247, 1.156], [-4.557, -0.985, 1.445], [-3.038, -7.113, 1.445], [-1.519, -0.985, 1.445], [0.0, -7.113, 1.445], [-4.557, -2.894, 1.775], [-3.038, -9.022, 1.775], [-1.519, -2.894, 1.775], [0.0, -9.022, 1.775], [-4.557, -4.785, 2.462], [-3.038, -10.913, 2.462], [-1.519, -4.785, 2.462], [0.0, -10.913, 2.462], [-4.557, -8.857, 3.178], [-3.038, -2.729, 3.178], [-1.519, -8.857, 3.178], [0.0, -2.729, 3.178], [-4.557, -10.747, 3.866], [-3.038, -4.619, 3.866], [-1.519, -10.747, 3.866], [0.0, -4.619, 3.866], [-4.557, -0.401, 4.196], [-3.038, -6.529, 4.196], [-1.519, -0.401, 4.196], [0.0, -6.529, 4.196], [-4.557, -7.522, 4.484], [-3.038, -1.394, 4.484], [-1.519, -7.522, 4.484], [0.0, -1.394, 4.484], [-4.555, -4.247, 5.032], [-3.039, -10.387, 5.054], [-1.52, -4.233, 5.025], [0.0, -10.385, 5.035], [-4.537, -7.998, 6.278], [-3.045, -1.806, 6.284], [-1.525, -8.003, 6.268], [-0.011, -1.814, 6.278], [-1.516, -4.724, 6.771], [-6.081, -10.874, 6.782], [-4.557, -4.731, 6.788], [-3.032, -10.856, 6.814], [-0.003, -5.722, 7.066], [-3.029, -5.698, 7.135], [-1.521, -11.816, 7.186], [-4.557, -11.806, 7.198], [-6.065, -7.614, 7.387], [-1.532, -1.468, 7.428], [-4.575, -1.473, 7.427], [-3.02, -7.593, 7.43], [-4.571, -3.377, 8.07], [-1.554, -3.394, 8.093], [-6.066, -9.535, 8.098], [-2.993, -9.542, 8.197], [-1.454, -7.498, 8.804], [-0.061, -1.332, 8.846], [-3.088, -1.332, 8.868], [-4.47, -7.469, 8.85], [-4.542, -9.382, 9.314], [-3.108, -3.25, 9.428], [-0.093, -3.257, 9.453], [-1.435, -9.329, 9.576], [-5.968, -5.148, 9.731], [-3.0, -5.163, 9.918], [-4.559, -11.258, 10.036], [-1.57, -11.198, 10.045], [-1.374, -6.164, 10.122], [-0.075, -0.136, 10.329], [-3.117, -0.203, 10.367], [-4.513, -6.229, 10.35], [-4.67, -2.976, 10.632], [-5.841, -9.111, 10.681], [-1.653, -3.032, 10.733], [-2.726, -8.82, 11.012], [-1.658, -1.437, 11.912], [-4.934, -10.457, 11.904], [-2.286, -4.658, 11.935], [-5.412, -7.788, 11.966], [-5.203, -1.716, 12.008], [-2.071, -11.068, 12.052], [-1.744, -7.307, 12.061], [-4.778, -4.158, 12.099], [-3.267, -8.899, 13.001], [-3.826, -6.315, 13.055], [-3.714, -0.195, 13.116], [-0.236, -5.812, 13.177], [-0.17, -12.024, 13.201], [-0.74, -9.397, 13.23], [-0.725, -3.294, 13.25], [-3.232, -2.727, 13.291], [-4.753, -10.396, 14.388], [-2.294, -4.864, 14.409], [-5.281, -7.899, 14.411], [-2.286, -10.928, 14.419], [-5.297, -1.766, 14.446], [-1.783, -7.383, 14.444], [-1.717, -1.205, 14.468], [-4.762, -4.313, 14.493], [-3.263, -2.759, 15.694], [-0.215, -11.927, 15.672], [-3.266, -8.9, 15.662], [-0.248, -5.856, 15.651], [-3.813, -6.398, 15.642], [-0.772, -3.329, 15.672], [-3.804, -0.228, 15.646], [-0.77, -9.427, 15.658], [-4.77, -4.295, 16.93], [-1.718, -1.206, 16.926], [-4.758, -10.405, 16.911], [-1.738, -7.357, 16.924], [-2.286, -4.852, 16.93], [-5.316, -1.769, 16.934], [-2.274, -10.957, 16.929], [-5.316, -7.906, 16.941], [-3.23, -2.736, 18.17], [-0.184, -11.92, 18.179], [-3.231, -8.868, 18.178], [-0.198, -5.814, 18.172], [-3.791, -6.372, 18.173], [-0.747, -3.304, 18.163], [-3.777, -0.228, 18.166], [-0.74, -9.425, 18.179], [-2.286, -4.857, 19.401], [-5.32, -1.767, 19.39], [-2.274, -10.958, 19.402], [-5.316, -7.91, 19.423], [-4.767, -4.297, 19.415], [-1.722, -1.206, 19.418], [-4.764, -10.405, 19.442], [-1.734, -7.36, 19.44], [-3.27, -2.766, 20.645], [-0.226, -11.923, 20.705], [-3.264, -8.899, 20.69], [-0.232, -5.856, 20.672], [-3.809, -6.41, 20.701], [-0.773, -3.33, 20.646], [-3.819, -0.23, 20.686], [-0.773, -9.436, 20.712]]}, "structure_relaxed_in_r2scan": {"lattice_angstrom": [[-6.077, 0.0, 0.0], [0.0, -12.256, 0.0], [2.754, -3.334, 36.377]], "species": ["Ni", "Ni", "Ni", "Ni", "Ni", "Ni", "Ni", "Ni", "Mo", "Ni", "Ni", "Mo", "Mo", "Ni", "Ni", "Mo", "Ni", "Ni", "Ni", "Ni", "Ni", "Ni", "Ni", "Ni", "O", "O", "O", "O", "Ga", "Ga", "Ga", "Ga", "O", "O", "O", "O", "Ga", "Ga", "Ga", "Ga", "O", "O", "O", "O", "O", "O", "O", "O", "Ga", "Ga", "Ga", "Ga", "O", "O", "O", "O", "Ga", "Ga", "Ga", "Ga", "O", "O", "O", "O", "O", "O", "O", "O", "Ga", "Ga", "Ga", "Ga", "O", "O", "O", "O", "Ga", "Ga", "Ga", "Ga", "O", "O", "O", "O", "O", "O", "O", "O", "Ga", "Ga", "Ga", "Ga", "O", "O", "O", "O", "Ga", "Ga", "Ga", "Ga", "O", "O", "O", "O", "O", "O", "O", "O", "Ga", "Ga", "Ga", "Ga", "O", "O", "O", "O", "Ga", "Ga", "Ga", "Ga", "O", "O", "O", "O", "O", "O", "O", "O", "Ga", "Ga", "Ga", "Ga", "O", "O", "O", "O", "Ga", "Ga", "Ga", "Ga", "O", "O", "O", "O", "O", "O", "O", "O", "Ga", "Ga", "Ga", "Ga", "O", "O", "O", "O", "Ga", "Ga", "Ga", "Ga", "O", "O", "O", "O", "O", "O", "O", "O", "Ga", "Ga", "Ga", "Ga", "O", "O", "O", "O", "Ga", "Ga", "Ga", "Ga", "O", "O", "O", "O", "Ni", "Ni", "Ni", "Ni", "Ni", "Ni", "Ni", "Ni", "Mo", "Ni", "Ni", "Mo", "Mo", "Ni", "Ni", "Mo", "Ni", "Ni", "Ni", "Ni", "Ni", "Ni", "Ni", "Ni", "Ni", "Ni", "Ni", "Ni", "Mo", "Mo", "Mo", "Mo", "Ni", "Ni", "Ni", "Ni", "Ni", "Ni", "Ni", "Ni", "Mo", "Mo", "Mo", "Mo", "Ni", "Ni", "Ni", "Ni", "Ni", "Ni", "Ni", "Ni", "Ni", "Ni", "Ni", "Ni", "Ni", "Ni", "Ni", "Ni", "Mo", "Mo", "Mo", "Mo"], "cartesian_positions_angstrom": [[-4.486, -10.14, -14.533], [-1.988, -10.663, -14.499], [-5.034, -7.599, -14.464], [-1.417, -0.992, -14.5], [-4.999, -1.533, -14.426], [-4.522, -4.054, -14.432], [-1.432, -7.079, -14.41], [-1.945, -4.563, -14.412], [-5.956, -11.673, -13.33], [-3.417, -12.234, -13.3], [-3.498, -6.065, -13.242], [-2.922, -2.466, -13.229], [-2.978, -8.681, -13.182], [-0.468, -9.158, -13.178], [-0.467, -2.972, -13.109], [-5.972, -5.581, -13.037], [-1.868, -10.833, -12.122], [-5.046, -7.712, -12.065], [-4.519, -3.864, -12.065], [-4.417, -10.341, -12.062], [-2.078, -4.597, -11.984], [-1.385, -1.023, -11.973], [-4.88, -1.286, -11.929], [-1.675, -7.169, -11.902], [-5.7, -6.135, -11.064], [-2.707, -6.0, -10.71], [-4.659, -11.961, -10.709], [-1.591, -11.978, -10.611], [-3.025, -2.572, -10.421], [-0.002, -2.616, -10.363], [-1.539, -8.884, -10.267], [-4.6, -8.891, -10.122], [-1.478, -3.781, -10.074], [-4.53, -3.824, -10.015], [-3.058, -9.867, -9.688], [-0.067, -9.836, -9.618], [-4.441, -5.705, -9.602], [-0.047, -11.732, -9.43], [-3.117, -11.766, -9.436], [-1.506, -5.594, -9.296], [-3.068, -1.431, -8.876], [-0.019, -1.426, -8.835], [-4.508, -7.512, -8.808], [-1.465, -7.536, -8.782], [-6.033, -5.471, -8.189], [-3.036, -5.468, -8.104], [-4.576, -11.635, -8.056], [-1.547, -11.648, -8.041], [-4.58, -1.292, -7.445], [-1.527, -1.287, -7.445], [-6.058, -7.411, -7.426], [-3.015, -7.401, -7.407], [-1.517, -3.212, -7.18], [-4.565, -3.195, -7.154], [-3.028, -9.285, -7.023], [-6.057, -9.285, -6.993], [-6.071, -4.166, -6.817], [-1.506, -10.285, -6.785], [-3.048, -4.136, -6.789], [-4.543, -10.289, -6.768], [-4.549, -7.006, -6.257], [-3.05, -0.986, -6.278], [-1.502, -6.994, -6.25], [-0.011, -0.962, -6.265], [-4.552, -10.787, -5.009], [-3.039, -4.618, -5.028], [-1.519, -10.775, -5.015], [0.0, -4.619, -5.042], [-4.557, -7.505, -4.484], [-3.038, -1.377, -4.484], [-1.519, -7.505, -4.484], [0.0, -1.377, -4.484], [-4.557, -2.371, -4.196], [-3.038, -8.498, -4.196], [-1.519, -2.371, -4.196], [0.0, -8.498, -4.196], [-4.557, -4.28, -3.866], [-3.038, -10.408, -3.866], [-1.519, -4.28, -3.866], [0.0, -10.408, -3.866], [-4.557, -6.171, -3.178], [-3.038, -0.043, -3.178], [-1.519, -6.171, -3.178], [0.0, -0.043, -3.178], [-4.557, -10.242, -2.462], [-3.038, -4.115, -2.462], [-1.519, -10.242, -2.462], [0.0, -4.115, -2.462], [-4.557, -12.133, -1.775], [-3.038, -6.005, -1.775], [-1.519, -12.133, -1.775], [0.0, -6.005, -1.775], [-4.557, -1.787, -1.445], [-3.038, -7.915, -1.445], [-1.519, -1.787, -1.445], [0.0, -7.915, -1.445], [-4.557, -8.908, -1.156], [-3.038, -2.78, -1.156], [-1.519, -8.908, -1.156], [0.0, -2.78, -1.156], [-4.557, -5.652, -0.616], [-3.038, -11.78, -0.616], [-1.519, -5.652, -0.616], [0.0, -11.78, -0.616], [-4.557, -9.376, 0.616], [-3.038, -3.248, 0.616], [-1.519, -9.376, 0.616], [0.0, -3.248, 0.616], [-4.557, -6.119, 1.156], [-3.038, -12.247, 1.156], [-1.519, -6.119, 1.156], [0.0, -12.247, 1.156], [-4.557, -0.985, 1.445], [-3.038, -7.113, 1.445], [-1.519, -0.985, 1.445], [0.0, -7.113, 1.445], [-4.557, -2.894, 1.775], [-3.038, -9.022, 1.775], [-1.519, -2.894, 1.775], [0.0, -9.022, 1.775], [-4.557, -4.785, 2.462], [-3.038, -10.913, 2.462], [-1.519, -4.785, 2.462], [0.0, -10.913, 2.462], [-4.557, -8.857, 3.178], [-3.038, -2.729, 3.178], [-1.519, -8.857, 3.178], [0.0, -2.729, 3.178], [-4.557, -10.747, 3.866], [-3.038, -4.619, 3.866], [-1.519, -10.747, 3.866], [0.0, -4.619, 3.866], [-4.557, -0.401, 4.196], [-3.038, -6.529, 4.196], [-1.519, -0.401, 4.196], [0.0, -6.529, 4.196], [-4.557, -7.522, 4.484], [-3.038, -1.394, 4.484], [-1.519, -7.522, 4.484], [0.0, -1.394, 4.484], [-4.556, -4.262, 5.018], [-3.04, -10.407, 5.039], [-1.519, -4.249, 5.011], [-0.0, -10.406, 5.026], [-4.533, -8.011, 6.258], [-3.053, -1.81, 6.269], [-1.513, -8.014, 6.254], [-0.019, -1.822, 6.261], [-1.512, -4.74, 6.772], [-6.084, -10.871, 6.796], [-4.557, -4.749, 6.79], [-3.04, -10.869, 6.815], [-0.0, -5.748, 7.023], [-3.027, -5.728, 7.058], [-1.525, -11.832, 7.144], [-4.564, -11.827, 7.164], [-6.053, -7.638, 7.412], [-1.542, -1.483, 7.433], [-4.588, -1.491, 7.433], [-3.015, -7.614, 7.43], [-4.585, -3.386, 8.045], [-1.565, -3.4, 8.067], [-6.043, -9.544, 8.103], [-2.994, -9.552, 8.165], [-1.473, -7.505, 8.793], [-0.067, -1.349, 8.82], [-3.101, -1.343, 8.852], [-4.489, -7.473, 8.821], [-4.484, -9.369, 9.38], [-3.136, -3.271, 9.427], [-0.123, -3.27, 9.456], [-1.437, -9.341, 9.561], [-6.037, -5.156, 9.676], [-3.072, -5.175, 9.779], [-4.562, -11.256, 10.061], [-1.548, -11.219, 9.994], [-1.461, -6.138, 10.118], [-0.066, -0.152, 10.333], [-3.105, -0.202, 10.378], [-4.571, -6.195, 10.331], [-4.687, -3.0, 10.618], [-5.874, -9.078, 10.655], [-1.685, -3.047, 10.709], [-2.864, -8.969, 10.931], [-1.66, -1.426, 11.91], [-5.03, -10.395, 11.919], [-2.244, -4.678, 11.993], [-5.412, -7.776, 11.966], [-5.181, -1.683, 11.98], [-2.001, -11.019, 12.023], [-1.745, -7.291, 12.068], [-4.765, -4.166, 12.109], [-3.231, -8.93, 13.002], [-3.806, -6.287, 13.055], [-3.691, -0.173, 13.096], [-0.228, -5.802, 13.205], [-0.158, -12.032, 13.226], [-0.716, -9.365, 13.241], [-0.69, -3.282, 13.255], [-3.194, -2.716, 13.309], [-4.748, -10.403, 14.411], [-2.278, -4.855, 14.43], [-5.254, -7.886, 14.404], [-2.257, -10.92, 14.403], [-5.27, -1.768, 14.438], [-1.794, -7.393, 14.452], [-1.702, -1.217, 14.488], [-4.75, -4.324, 14.511], [-3.265, -2.766, 15.707], [-0.216, -11.94, 15.686], [-3.271, -8.914, 15.675], [-0.253, -5.876, 15.669], [-3.8, -6.385, 15.651], [-0.758, -3.331, 15.674], [-3.786, -0.224, 15.632], [-0.747, -9.421, 15.656], [-4.778, -4.308, 16.938], [-1.722, -1.208, 16.931], [-4.767, -10.412, 16.904], [-1.746, -7.367, 16.917], [-2.268, -4.844, 16.952], [-5.295, -1.765, 16.939], [-2.254, -10.944, 16.933], [-5.293, -7.901, 16.95], [-3.225, -2.743, 18.175], [-0.175, -11.927, 18.186], [-3.22, -8.885, 18.187], [-0.194, -5.823, 18.184], [-3.773, -6.36, 18.182], [-0.73, -3.283, 18.174], [-3.758, -0.212, 18.165], [-0.714, -9.405, 18.18], [-2.271, -4.85, 19.408], [-5.298, -1.766, 19.391], [-2.257, -10.947, 19.408], [-5.293, -7.902, 19.416], [-4.777, -4.306, 19.43], [-1.728, -1.212, 19.426], [-4.772, -10.411, 19.461], [-1.739, -7.373, 19.461], [-3.274, -2.78, 20.651], [-0.227, -11.94, 20.693], [-3.272, -8.908, 20.688], [-0.239, -5.876, 20.679], [-3.795, -6.396, 20.719], [-0.766, -3.336, 20.675], [-3.803, -0.231, 20.695], [-0.751, -9.438, 20.716]]}}, {"contact_face": "(010)", "contact_strains_percent": [4.5, -4.0], "area_angstrom2": 55.9, "formula": "Ga48Mo18Ni60O72", "electron_barrier_eV": 0.72, "hole_barrier_eV": 3.47, "interface_energy_J_per_m2": 2.13, "k_mesh": [4, 4, 1], "largest_force_eV_per_angstrom": 0.093, "relaxation_settled": true, "thickest_mixed_layer_angstrom": 0.0, "contact_atoms": 78, "contact_atoms_over_3.6_angstrom_from_the_semiconductors": 54, "structure_from_the_learned_potential": {"lattice_angstrom": [[-1.519, 6.128, 0.0], [-9.115, 0.0, 0.0], [4.055, -2.065, 38.868]], "species": ["Ni", "Ni", "Ni", "Ni", "Ni", "Ni", "Ni", "Mo", "Mo", "Ni", "Ni", "Mo", "Ni", "Ni", "Ni", "Ni", "Ni", "Ni", "O", "O", "O", "Ga", "Ga", "Ga", "O", "O", "O", "Ga", "Ga", "Ga", "O", "O", "O", "O", "O", "O", "Ga", "Ga", "Ga", "O", "O", "O", "Ga", "Ga", "Ga", "O", "O", "O", "O", "O", "O", "Ga", "Ga", "Ga", "O", "O", "O", "Ga", "Ga", "Ga", "O", "O", "O", "O", "O", "O", "Ga", "Ga", "Ga", "O", "O", "O", "Ga", "Ga", "Ga", "O", "O", "O", "O", "O", "O", "Ga", "Ga", "Ga", "O", "O", "O", "Ga", "Ga", "Ga", "O", "O", "O", "O", "O", "O", "Ga", "Ga", "Ga", "O", "O", "O", "Ga", "Ga", "Ga", "O", "O", "O", "O", "O", "O", "Ga", "Ga", "Ga", "O", "O", "O", "Ga", "Ga", "Ga", "O", "O", "O", "O", "O", "O", "Ga", "Ga", "Ga", "O", "O", "O", "Ga", "Ga", "Ga", "O", "O", "O", "Ni", "Ni", "Ni", "Ni", "Ni", "Ni", "Mo", "Ni", "Ni", "Mo", "Mo", "Ni", "Ni", "Ni", "Ni", "Ni", "Ni", "Ni", "Ni", "Ni", "Ni", "Mo", "Mo", "Mo", "Ni", "Ni", "Ni", "Ni", "Ni", "Ni", "Mo", "Mo", "Mo", "Ni", "Ni", "Ni", "Ni", "Ni", "Ni", "Ni", "Ni", "Ni", "Ni", "Ni", "Ni", "Mo", "Mo", "Mo", "Ni", "Ni", "Ni", "Ni", "Ni", "Ni", "Mo", "Mo", "Mo", "Ni", "Ni", "Ni"], "cartesian_positions_angstrom": [[-8.064, 0.556, -14.517], [-5.985, 4.657, -14.486], [-2.425, 2.556, -14.469], [-5.656, 0.825, -14.472], [-3.56, 4.922, -14.444], [-9.164, 2.81, -14.387], [-3.44, 0.526, -13.285], [-8.145, 4.87, -13.262], [-4.616, 2.918, -13.24], [-1.444, 4.56, -13.158], [-7.003, 2.619, -13.163], [-1.047, 0.741, -12.942], [-7.828, 0.543, -12.224], [-5.432, 0.94, -12.086], [-2.53, 2.543, -12.094], [-3.602, 4.819, -12.028], [-9.137, 2.827, -11.997], [-6.082, 4.693, -11.934], [-1.464, 0.176, -10.859], [-4.614, 0.043, -10.656], [-7.617, 0.038, -10.504], [-7.432, 3.475, -10.288], [-4.56, 3.399, -10.3], [-1.507, 3.592, -10.248], [-2.979, 2.32, -10.048], [-9.065, 2.456, -10.019], [-6.024, 2.314, -9.837], [-3.02, 0.433, -9.553], [-9.124, 0.518, -9.469], [-6.105, 0.446, -9.364], [-4.519, 4.688, -8.867], [-1.558, 4.708, -8.814], [-7.581, 4.656, -8.801], [-1.511, 0.653, -8.188], [-4.53, 0.608, -8.115], [-7.616, 0.624, -8.041], [-6.064, 4.828, -7.424], [-3.051, 4.824, -7.432], [-9.116, 4.84, -7.393], [-3.045, 2.91, -7.178], [-9.124, 2.928, -7.163], [-6.064, 2.932, -7.104], [-1.525, 1.95, -6.811], [-4.553, 1.934, -6.794], [-7.596, 1.983, -6.768], [-1.538, 5.191, -6.274], [-7.588, 5.198, -6.267], [-4.547, 5.209, -6.278], [-7.599, 1.481, -5.023], [-4.555, 1.474, -5.032], [-1.52, 1.484, -5.048], [-1.519, 4.751, -4.484], [-7.596, 4.751, -4.484], [-4.557, 4.751, -4.484], [-9.115, 3.757, -4.196], [-6.076, 3.757, -4.196], [-3.038, 3.757, -4.196], [-9.115, 1.848, -3.866], [-6.076, 1.848, -3.866], [-3.038, 1.848, -3.866], [-1.519, 6.085, -3.178], [-7.596, 6.085, -3.178], [-4.557, 6.085, -3.178], [-7.596, 2.013, -2.462], [-4.557, 2.013, -2.462], [-1.519, 2.013, -2.462], [-7.596, 0.123, -1.775], [-4.557, 0.123, -1.775], [-1.519, 0.123, -1.775], [-9.115, 4.341, -1.445], [-6.076, 4.341, -1.445], [-3.038, 4.341, -1.445], [-7.596, 3.348, -1.156], [-4.557, 3.348, -1.156], [-1.519, 3.348, -1.156], [-9.115, 0.476, -0.616], [-6.076, 0.476, -0.616], [-3.038, 0.476, -0.616], [-7.596, 2.88, 0.616], [-4.557, 2.88, 0.616], [-1.519, 2.88, 0.616], [-9.115, 0.008, 1.156], [-6.076, 0.008, 1.156], [-3.038, 0.008, 1.156], [-9.115, 5.143, 1.445], [-6.076, 5.143, 1.445], [-3.038, 5.143, 1.445], [-9.115, 3.233, 1.775], [-6.076, 3.233, 1.775], [-3.038, 3.233, 1.775], [-9.115, 1.343, 2.462], [-6.076, 1.343, 2.462], [-3.038, 1.343, 2.462], [-7.596, 3.399, 3.178], [-4.557, 3.399, 3.178], [-1.519, 3.399, 3.178], [-7.596, 1.509, 3.866], [-4.557, 1.509, 3.866], [-1.519, 1.509, 3.866], [-9.115, 5.727, 4.196], [-6.076, 5.727, 4.196], [-3.038, 5.727, 4.196], [-7.596, 4.734, 4.484], [-4.557, 4.734, 4.484], [-1.519, 4.734, 4.484], [-9.111, 1.876, 5.023], [-6.076, 1.874, 5.048], [-3.041, 1.883, 5.032], [-7.577, 4.294, 6.275], [-4.569, 4.276, 6.278], [-1.527, 4.286, 6.267], [-9.113, 1.373, 6.769], [-3.041, 1.422, 6.794], [-6.07, 1.406, 6.811], [-1.531, 0.424, 7.101], [-7.586, 0.428, 7.162], [-4.55, 0.445, 7.178], [-9.115, 4.643, 7.393], [-3.051, 4.656, 7.423], [-6.065, 4.66, 7.433], [-9.095, 2.733, 8.041], [-3.066, 2.75, 8.113], [-6.085, 2.703, 8.187], [-1.535, 4.828, 8.799], [-7.558, 4.776, 8.815], [-4.596, 4.795, 8.867], [-1.493, 2.91, 9.364], [-7.588, 2.84, 9.469], [-4.577, 2.925, 9.553], [-1.569, 1.039, 9.831], [-7.646, 0.901, 10.018], [-4.612, 1.038, 10.048], [-7.605, 5.899, 10.244], [-1.681, 6.008, 10.284], [-4.553, 6.087, 10.296], [-9.095, 3.317, 10.503], [-2.983, 3.313, 10.656], [-6.132, 3.179, 10.861], [-3.04, 4.793, 11.936], [-7.572, 0.532, 11.997], [-5.519, 4.671, 12.024], [-2.162, 2.427, 12.091], [-5.068, 0.813, 12.096], [-8.881, 2.812, 12.225], [-6.551, 2.617, 12.946], [-0.595, 0.738, 13.162], [-7.674, 4.923, 13.16], [-2.981, 0.443, 13.238], [-10.088, 4.618, 13.258], [-4.158, 2.831, 13.284], [-7.548, 0.549, 14.388], [-5.555, 4.565, 14.44], [-1.941, 2.534, 14.473], [-5.171, 0.801, 14.471], [-3.131, 4.83, 14.486], [-8.649, 2.805, 14.515], [-10.113, 4.572, 15.689], [-3.036, 0.469, 15.693], [-6.553, 2.542, 15.664], [-0.585, 0.765, 15.673], [-4.136, 2.798, 15.707], [-7.678, 4.85, 15.666], [-8.672, 2.824, 16.954], [-3.108, 4.865, 16.954], [-5.14, 0.774, 16.945], [-1.96, 2.548, 16.96], [-5.515, 4.592, 16.947], [-7.535, 0.515, 16.929], [-10.05, 4.614, 18.191], [-2.966, 0.528, 18.195], [-6.512, 2.568, 18.174], [-0.53, 0.802, 18.183], [-4.077, 2.845, 18.202], [-7.625, 4.888, 18.189], [-1.954, 2.556, 19.427], [-5.508, 4.6, 19.42], [-7.525, 0.517, 19.417], [-8.668, 2.822, 19.448], [-3.107, 4.866, 19.441], [-5.131, 0.776, 19.452], [-10.098, 4.579, 20.667], [-3.011, 0.494, 20.686], [-6.55, 2.535, 20.679], [-0.575, 0.767, 20.672], [-4.125, 2.808, 20.676], [-7.664, 4.855, 20.694], [-8.66, 2.832, 21.92], [-3.099, 4.875, 21.909], [-5.121, 0.78, 21.939], [-1.952, 2.558, 21.914], [-5.504, 4.599, 21.913], [-7.515, 0.521, 21.924], [-10.039, 4.625, 23.161], [-2.955, 0.531, 23.194], [-6.497, 2.572, 23.202], [-0.505, 0.827, 23.175], [-4.063, 2.854, 23.178], [-7.622, 4.882, 23.204]]}, "structure_relaxed_in_r2scan": {"lattice_angstrom": [[-1.519, 6.128, 0.0], [-9.115, 0.0, 0.0], [4.021, -2.103, 38.858]], "species": ["Ni", "Ni", "Ni", "Ni", "Ni", "Ni", "Ni", "Mo", "Mo", "Ni", "Ni", "Mo", "Ni", "Ni", "Ni", "Ni", "Ni", "Ni", "O", "O", "O", "Ga", "Ga", "Ga", "O", "O", "O", "Ga", "Ga", "Ga", "O", "O", "O", "O", "O", "O", "Ga", "Ga", "Ga", "O", "O", "O", "Ga", "Ga", "Ga", "O", "O", "O", "O", "O", "O", "Ga", "Ga", "Ga", "O", "O", "O", "Ga", "Ga", "Ga", "O", "O", "O", "O", "O", "O", "Ga", "Ga", "Ga", "O", "O", "O", "Ga", "Ga", "Ga", "O", "O", "O", "O", "O", "O", "Ga", "Ga", "Ga", "O", "O", "O", "Ga", "Ga", "Ga", "O", "O", "O", "O", "O", "O", "Ga", "Ga", "Ga", "O", "O", "O", "Ga", "Ga", "Ga", "O", "O", "O", "O", "O", "O", "Ga", "Ga", "Ga", "O", "O", "O", "Ga", "Ga", "Ga", "O", "O", "O", "O", "O", "O", "Ga", "Ga", "Ga", "O", "O", "O", "Ga", "Ga", "Ga", "O", "O", "O", "Ni", "Ni", "Ni", "Ni", "Ni", "Ni", "Mo", "Ni", "Ni", "Mo", "Mo", "Ni", "Ni", "Ni", "Ni", "Ni", "Ni", "Ni", "Ni", "Ni", "Ni", "Mo", "Mo", "Mo", "Ni", "Ni", "Ni", "Ni", "Ni", "Ni", "Mo", "Mo", "Mo", "Ni", "Ni", "Ni", "Ni", "Ni", "Ni", "Ni", "Ni", "Ni", "Ni", "Ni", "Ni", "Mo", "Mo", "Mo", "Ni", "Ni", "Ni", "Ni", "Ni", "Ni", "Mo", "Mo", "Mo", "Ni", "Ni", "Ni"], "cartesian_positions_angstrom": [[-8.076, 0.563, -14.512], [-5.977, 4.666, -14.469], [-2.409, 2.549, -14.465], [-5.67, 0.842, -14.494], [-3.562, 4.955, -14.447], [-9.146, 2.826, -14.4], [-3.474, 0.52, -13.276], [-8.153, 4.858, -13.286], [-4.607, 2.904, -13.271], [-1.427, 4.558, -13.144], [-6.992, 2.604, -13.158], [-1.07, 0.71, -12.926], [-7.815, 0.543, -12.224], [-5.44, 0.937, -12.094], [-2.535, 2.533, -12.099], [-3.621, 4.798, -12.028], [-9.133, 2.832, -12.004], [-6.095, 4.691, -11.927], [-1.477, 0.189, -10.863], [-4.618, 0.065, -10.64], [-7.612, 0.055, -10.492], [-7.444, 3.487, -10.298], [-4.556, 3.4, -10.306], [-1.513, 3.539, -10.233], [-2.995, 2.318, -9.974], [-9.06, 2.437, -9.987], [-6.029, 2.341, -9.804], [-3.029, 0.439, -9.547], [-9.127, 0.512, -9.48], [-6.106, 0.462, -9.37], [-4.525, 4.701, -8.843], [-1.556, 4.707, -8.816], [-7.586, 4.667, -8.782], [-1.504, 0.651, -8.17], [-4.537, 0.616, -8.094], [-7.613, 0.629, -8.029], [-6.065, 4.842, -7.431], [-3.049, 4.838, -7.44], [-9.112, 4.852, -7.405], [-3.042, 2.927, -7.136], [-9.125, 2.941, -7.131], [-6.063, 2.949, -7.067], [-1.523, 1.955, -6.813], [-4.554, 1.948, -6.794], [-7.595, 1.992, -6.773], [-1.535, 5.192, -6.267], [-7.588, 5.203, -6.254], [-4.545, 5.214, -6.266], [-7.599, 1.498, -5.015], [-4.554, 1.49, -5.022], [-1.519, 1.497, -5.038], [-1.519, 4.751, -4.484], [-7.596, 4.751, -4.484], [-4.557, 4.751, -4.484], [-9.115, 3.757, -4.196], [-6.076, 3.757, -4.196], [-3.038, 3.757, -4.196], [-9.115, 1.848, -3.866], [-6.076, 1.848, -3.866], [-3.038, 1.848, -3.866], [-1.519, 6.085, -3.178], [-7.596, 6.085, -3.178], [-4.557, 6.085, -3.178], [-7.596, 2.013, -2.462], [-4.557, 2.013, -2.462], [-1.519, 2.013, -2.462], [-7.596, 0.123, -1.775], [-4.557, 0.123, -1.775], [-1.519, 0.123, -1.775], [-9.115, 4.341, -1.445], [-6.076, 4.341, -1.445], [-3.038, 4.341, -1.445], [-7.596, 3.348, -1.156], [-4.557, 3.348, -1.156], [-1.519, 3.348, -1.156], [-9.115, 0.476, -0.616], [-6.076, 0.476, -0.616], [-3.038, 0.476, -0.616], [-7.596, 2.88, 0.616], [-4.557, 2.88, 0.616], [-1.519, 2.88, 0.616], [-9.115, 0.008, 1.156], [-6.076, 0.008, 1.156], [-3.038, 0.008, 1.156], [-9.115, 5.143, 1.445], [-6.076, 5.143, 1.445], [-3.038, 5.143, 1.445], [-9.115, 3.233, 1.775], [-6.076, 3.233, 1.775], [-3.038, 3.233, 1.775], [-9.115, 1.343, 2.462], [-6.076, 1.343, 2.462], [-3.038, 1.343, 2.462], [-7.596, 3.399, 3.178], [-4.557, 3.399, 3.178], [-1.519, 3.399, 3.178], [-7.596, 1.509, 3.866], [-4.557, 1.509, 3.866], [-1.519, 1.509, 3.866], [-9.115, 5.727, 4.196], [-6.076, 5.727, 4.196], [-3.038, 5.727, 4.196], [-7.596, 4.734, 4.484], [-4.557, 4.734, 4.484], [-1.519, 4.734, 4.484], [-9.111, 1.86, 5.014], [-6.077, 1.86, 5.038], [-3.041, 1.868, 5.021], [-7.578, 4.295, 6.268], [-4.568, 4.272, 6.266], [-1.525, 4.284, 6.255], [-9.113, 1.368, 6.774], [-3.04, 1.411, 6.794], [-6.07, 1.405, 6.814], [-1.53, 0.41, 7.067], [-7.584, 0.419, 7.132], [-4.552, 0.433, 7.137], [-9.116, 4.636, 7.405], [-3.048, 4.645, 7.432], [-6.063, 4.65, 7.44], [-9.094, 2.731, 8.03], [-3.056, 2.743, 8.095], [-6.088, 2.709, 8.171], [-1.525, 4.822, 8.783], [-7.555, 4.782, 8.818], [-4.587, 4.788, 8.844], [-1.486, 2.898, 9.371], [-7.58, 2.849, 9.482], [-4.562, 2.922, 9.548], [-1.561, 1.02, 9.804], [-7.645, 0.924, 9.989], [-4.595, 1.043, 9.976], [-7.596, 5.949, 10.236], [-1.665, 6.002, 10.298], [-4.553, 6.089, 10.306], [-9.094, 3.306, 10.493], [-2.972, 3.297, 10.641], [-6.113, 3.174, 10.865], [-3.013, 4.802, 11.929], [-7.57, 0.534, 12.005], [-5.487, 4.695, 12.028], [-2.15, 2.429, 12.096], [-5.054, 0.832, 12.101], [-8.889, 2.823, 12.227], [-6.518, 2.656, 12.928], [-0.597, 0.762, 13.161], [-7.68, 4.936, 13.146], [-2.981, 0.462, 13.272], [-10.068, 4.637, 13.287], [-4.114, 2.847, 13.279], [-7.556, 0.542, 14.402], [-5.544, 4.541, 14.449], [-1.917, 2.526, 14.496], [-5.178, 0.82, 14.468], [-3.129, 4.831, 14.471], [-8.625, 2.806, 14.514], [-10.13, 4.542, 15.714], [-3.047, 0.425, 15.709], [-6.549, 2.521, 15.688], [-0.586, 0.735, 15.66], [-4.117, 2.772, 15.695], [-7.678, 4.839, 15.64], [-8.683, 2.829, 16.952], [-3.116, 4.862, 16.96], [-5.144, 0.775, 16.953], [-1.971, 2.514, 16.962], [-5.52, 4.548, 16.936], [-7.536, 0.486, 16.918], [-10.068, 4.614, 18.2], [-2.99, 0.523, 18.207], [-6.533, 2.567, 18.172], [-0.53, 0.803, 18.178], [-4.078, 2.835, 18.198], [-7.625, 4.892, 18.182], [-1.956, 2.533, 19.433], [-5.522, 4.572, 19.426], [-7.532, 0.486, 19.423], [-8.676, 2.825, 19.434], [-3.127, 4.863, 19.427], [-5.147, 0.783, 19.437], [-10.12, 4.561, 20.662], [-3.034, 0.465, 20.682], [-6.573, 2.504, 20.678], [-0.574, 0.745, 20.653], [-4.129, 2.782, 20.66], [-7.665, 4.829, 20.688], [-8.678, 2.847, 21.923], [-3.112, 4.882, 21.898], [-5.143, 0.782, 21.942], [-1.967, 2.533, 21.901], [-5.515, 4.566, 21.908], [-7.535, 0.492, 21.908], [-10.082, 4.622, 23.166], [-2.98, 0.531, 23.201], [-6.521, 2.555, 23.221], [-0.518, 0.841, 23.15], [-4.069, 2.853, 23.146], [-7.65, 4.874, 23.172]]}}, {"contact_face": "(110)", "contact_strains_percent": [3.1, -5.9], "area_angstrom2": 55.9, "formula": "Ga48Mo13Ni47O72", "electron_barrier_eV": 0.73, "hole_barrier_eV": 3.46, "interface_energy_J_per_m2": 2.25, "rough_electron_barriers_at_the_semiconductors_upper_and_lower_faces_from_the_field_in_its_middle_eV": [0.9, 0.56], "k_mesh": [4, 4, 1], "largest_force_eV_per_angstrom": 0.094, "relaxation_settled": true, "thickest_mixed_layer_angstrom": 0.0, "contact_atoms": 60, "contact_atoms_over_3.6_angstrom_from_the_semiconductors": 36, "structure_from_the_learned_potential": {"lattice_angstrom": [[4.557, 6.128, 0.0], [-4.557, 6.128, 0.0], [0.584, -3.594, 35.145]], "species": ["Mo", "Mo", "Mo", "Mo", "Ni", "Ni", "Ni", "Ni", "Ni", "Ni", "Ni", "Ni", "Ni", "Ni", "Mo", "Ni", "O", "O", "O", "Ga", "Ga", "Ga", "O", "O", "O", "Ga", "Ga", "Ga", "O", "O", "O", "O", "O", "O", "Ga", "Ga", "Ga", "O", "O", "O", "Ga", "Ga", "Ga", "O", "O", "O", "O", "O", "O", "Ga", "Ga", "Ga", "O", "O", "O", "Ga", "Ga", "Ga", "O", "O", "O", "O", "O", "O", "Ga", "Ga", "Ga", "O", "O", "O", "Ga", "Ga", "Ga", "O", "O", "O", "O", "O", "O", "Ga", "Ga", "Ga", "O", "O", "O", "Ga", "Ga", "Ga", "O", "O", "O", "O", "O", "O", "Ga", "Ga", "Ga", "O", "O", "O", "Ga", "Ga", "Ga", "O", "O", "O", "O", "O", "O", "Ga", "Ga", "Ga", "O", "O", "O", "Ga", "Ga", "Ga", "O", "O", "O", "O", "O", "O", "Ga", "Ga", "Ga", "O", "O", "O", "Ga", "Ga", "Ga", "O", "O", "O", "Ni", "Ni", "Ni", "Ni", "Ni", "Ni", "Ni", "Ni", "Ni", "Ni", "Ni", "Ni", "Mo", "Mo", "Mo", "Mo", "Ni", "Ni", "Ni", "Ni", "Ni", "Ni", "Ni", "Ni", "Ni", "Ni", "Ni", "Ni", "Mo", "Mo", "Mo", "Mo", "Ni", "Ni", "Ni", "Ni", "Ni", "Ni", "Ni", "Ni", "Ni", "Ni", "Ni", "Ni"], "cartesian_positions_angstrom": [[-0.494, 1.346, -14.317], [0.904, 10.477, -14.299], [0.909, 4.409, -14.255], [-0.479, 7.365, -14.229], [-2.836, 6.571, -13.648], [1.791, 6.61, -13.591], [-1.344, 9.552, -13.481], [-1.411, 3.507, -13.481], [4.134, 5.582, -12.743], [0.953, 2.636, -12.663], [0.92, 8.73, -12.595], [-0.33, 5.227, -12.226], [3.156, 7.729, -12.019], [2.04, 4.849, -11.988], [-1.427, 7.486, -11.921], [-2.798, 4.874, -11.866], [2.99, 6.249, -10.787], [-0.148, 6.403, -10.695], [-2.877, 6.395, -10.663], [0.142, 9.624, -10.391], [-1.571, 3.495, -10.298], [1.471, 3.42, -10.271], [-1.447, 8.566, -10.005], [-0.062, 2.375, -9.933], [1.542, 8.482, -9.801], [0.006, 0.478, -9.526], [1.504, 6.615, -9.494], [-1.522, 6.591, -9.253], [0.022, 10.852, -8.93], [1.479, 4.713, -8.869], [-1.508, 4.68, -8.789], [3.047, 6.732, -8.141], [-3.06, 6.771, -8.077], [0.012, 6.756, -8.072], [3.038, 4.844, -7.462], [-3.041, 4.818, -7.413], [0.0, 4.817, -7.398], [-1.521, 9.055, -7.201], [-0.008, 2.922, -7.13], [1.528, 9.06, -7.098], [3.038, 8.057, -6.808], [0.002, 8.113, -6.776], [-3.041, 8.11, -6.767], [-1.523, 5.219, -6.265], [-0.009, 11.3, -6.294], [1.53, 5.18, -6.283], [3.04, 7.597, -5.04], [-0.006, 7.612, -5.032], [-3.035, 7.609, -5.028], [-1.519, 4.751, -4.484], [0.0, 10.878, -4.484], [1.519, 4.751, -4.484], [-1.519, 9.885, -4.196], [0.0, 3.757, -4.196], [1.519, 9.885, -4.196], [-1.519, 7.976, -3.866], [0.0, 1.848, -3.866], [1.519, 7.976, -3.866], [-1.519, 6.085, -3.178], [0.0, 12.213, -3.178], [1.519, 6.085, -3.178], [3.038, 8.141, -2.462], [0.0, 8.141, -2.462], [-3.038, 8.141, -2.462], [3.038, 6.251, -1.775], [0.0, 6.251, -1.775], [-3.038, 6.251, -1.775], [3.038, 4.341, -1.445], [0.0, 4.341, -1.445], [-3.038, 4.341, -1.445], [-1.519, 3.348, -1.156], [0.0, 9.476, -1.156], [1.519, 3.348, -1.156], [-1.519, 6.604, -0.616], [0.0, 0.476, -0.616], [1.519, 6.604, -0.616], [-1.519, 2.88, 0.616], [0.0, 9.008, 0.616], [1.519, 2.88, 0.616], [-1.519, 6.136, 1.156], [0.0, 0.008, 1.156], [1.519, 6.136, 1.156], [3.038, 5.143, 1.445], [0.0, 5.143, 1.445], [-3.038, 5.143, 1.445], [-1.519, 9.361, 1.775], [0.0, 3.233, 1.775], [1.519, 9.361, 1.775], [-1.519, 7.471, 2.462], [0.0, 1.343, 2.462], [1.519, 7.471, 2.462], [-1.519, 3.399, 3.178], [0.0, 9.527, 3.178], [1.519, 3.399, 3.178], [3.038, 7.636, 3.866], [0.0, 7.636, 3.866], [-3.038, 7.636, 3.866], [3.038, 5.727, 4.196], [0.0, 5.727, 4.196], [-3.038, 5.727, 4.196], [-1.519, 4.734, 4.484], [0.0, 10.861, 4.484], [1.519, 4.734, 4.484], [-1.524, 8.012, 5.033], [0.002, 1.875, 5.026], [1.523, 8.005, 5.034], [-1.523, 4.265, 6.26], [-0.005, 10.421, 6.282], [1.527, 4.292, 6.282], [0.007, 1.385, 6.775], [1.522, 7.52, 6.793], [-1.519, 7.542, 6.796], [-0.005, 6.543, 7.071], [3.045, 6.551, 7.144], [-3.032, 6.56, 7.166], [-0.005, 4.652, 7.395], [-3.039, 4.643, 7.412], [3.041, 4.65, 7.444], [0.016, 2.727, 8.077], [1.524, 8.861, 8.103], [-1.533, 8.871, 8.123], [-1.545, 4.786, 8.793], [0.032, 10.901, 8.88], [1.528, 4.807, 8.88], [-1.505, 2.88, 9.411], [1.492, 2.918, 9.453], [0.02, 8.986, 9.495], [0.004, 7.097, 9.737], [3.006, 7.101, 9.897], [-2.994, 7.103, 10.042], [-1.44, 6.014, 10.213], [-0.016, 12.183, 10.278], [1.444, 6.023, 10.325], [-0.029, 3.207, 10.625], [-1.527, 9.273, 10.732], [1.565, 9.178, 10.749], [-0.604, 4.533, 11.826], [2.368, 7.72, 11.851], [-2.147, 7.805, 11.875], [-0.901, 10.7, 11.896], [1.535, 9.949, 12.483], [0.086, 6.781, 12.527], [0.018, 0.66, 12.639], [1.509, 3.784, 12.692], [-2.136, 5.888, 13.351], [2.369, 5.908, 13.432], [-0.803, 8.88, 13.521], [-0.785, 2.793, 13.523], [1.48, 8.068, 14.162], [0.099, 11.099, 14.17], [0.078, 5.006, 14.205], [-3.074, 8.025, 14.226], [2.359, 4.08, 15.067], [-2.205, 4.089, 15.017], [3.769, 7.112, 15.094], [-0.789, 7.112, 15.102], [0.05, 3.169, 15.888], [0.051, 9.292, 15.883], [1.52, 6.242, 15.868], [-3.034, 6.218, 15.874], [2.364, 8.398, 16.692], [-2.19, 8.386, 16.713], [3.758, 5.308, 16.712], [-0.81, 5.303, 16.72], [0.099, 1.356, 17.522], [0.096, 7.471, 17.531], [-3.084, 4.418, 17.531], [1.469, 4.418, 17.527], [2.37, 6.584, 18.318], [-2.181, 6.586, 18.344], [-0.804, 3.506, 18.347], [-0.789, 9.64, 18.344], [0.059, 5.639, 19.19], [0.061, 11.815, 19.18], [1.521, 8.729, 19.152], [1.539, 2.598, 19.16], [-2.193, 4.8, 19.975], [2.375, 4.784, 19.957], [-0.802, 1.683, 19.984], [-0.783, 7.811, 20.004]]}, "structure_relaxed_in_r2scan": {"lattice_angstrom": [[4.557, 6.128, 0.0], [-4.557, 6.128, 0.0], [0.601, -3.612, 35.161]], "species": ["Mo", "Mo", "Mo", "Mo", "Ni", "Ni", "Ni", "Ni", "Ni", "Ni", "Ni", "Ni", "Ni", "Ni", "Mo", "Ni", "O", "O", "O", "Ga", "Ga", "Ga", "O", "O", "O", "Ga", "Ga", "Ga", "O", "O", "O", "O", "O", "O", "Ga", "Ga", "Ga", "O", "O", "O", "Ga", "Ga", "Ga", "O", "O", "O", "O", "O", "O", "Ga", "Ga", "Ga", "O", "O", "O", "Ga", "Ga", "Ga", "O", "O", "O", "O", "O", "O", "Ga", "Ga", "Ga", "O", "O", "O", "Ga", "Ga", "Ga", "O", "O", "O", "O", "O", "O", "Ga", "Ga", "Ga", "O", "O", "O", "Ga", "Ga", "Ga", "O", "O", "O", "O", "O", "O", "Ga", "Ga", "Ga", "O", "O", "O", "Ga", "Ga", "Ga", "O", "O", "O", "O", "O", "O", "Ga", "Ga", "Ga", "O", "O", "O", "Ga", "Ga", "Ga", "O", "O", "O", "O", "O", "O", "Ga", "Ga", "Ga", "O", "O", "O", "Ga", "Ga", "Ga", "O", "O", "O", "Ni", "Ni", "Ni", "Ni", "Ni", "Ni", "Ni", "Ni", "Ni", "Ni", "Ni", "Ni", "Mo", "Mo", "Mo", "Mo", "Ni", "Ni", "Ni", "Ni", "Ni", "Ni", "Ni", "Ni", "Ni", "Ni", "Ni", "Ni", "Mo", "Mo", "Mo", "Mo", "Ni", "Ni", "Ni", "Ni", "Ni", "Ni", "Ni", "Ni", "Ni", "Ni", "Ni", "Ni"], "cartesian_positions_angstrom": [[-0.495, 1.334, -14.311], [0.874, 10.472, -14.312], [0.868, 4.384, -14.248], [-0.475, 7.376, -14.284], [-2.851, 6.557, -13.648], [1.738, 6.609, -13.584], [-1.348, 9.543, -13.51], [-1.421, 3.497, -13.463], [4.089, 5.575, -12.738], [0.986, 2.58, -12.651], [0.883, 8.754, -12.603], [-0.369, 5.23, -12.23], [3.138, 7.724, -12.031], [2.012, 4.83, -12.023], [-1.387, 7.473, -11.952], [-2.845, 4.874, -11.854], [3.014, 6.24, -10.773], [-0.156, 6.392, -10.676], [-2.891, 6.389, -10.624], [0.151, 9.621, -10.378], [-1.557, 3.5, -10.308], [1.486, 3.416, -10.276], [-1.438, 8.57, -9.978], [-0.046, 2.387, -9.892], [1.556, 8.478, -9.794], [0.014, 0.485, -9.531], [1.51, 6.613, -9.505], [-1.525, 6.607, -9.257], [0.025, 10.855, -8.894], [1.489, 4.719, -8.851], [-1.506, 4.688, -8.772], [3.051, 6.742, -8.129], [-3.05, 6.779, -8.053], [0.01, 6.766, -8.063], [3.042, 4.858, -7.47], [-3.039, 4.834, -7.419], [0.004, 4.833, -7.408], [-1.52, 9.073, -7.159], [-0.005, 2.94, -7.09], [1.528, 9.074, -7.073], [3.039, 8.07, -6.813], [0.004, 8.121, -6.779], [-3.04, 8.121, -6.764], [-1.519, 5.22, -6.253], [-0.006, 11.307, -6.279], [1.532, 5.187, -6.271], [3.04, 7.614, -5.033], [-0.004, 7.626, -5.023], [-3.035, 7.622, -5.016], [-1.519, 4.751, -4.484], [0.0, 10.878, -4.484], [1.519, 4.751, -4.484], [-1.519, 9.885, -4.196], [0.0, 3.757, -4.196], [1.519, 9.885, -4.196], [-1.519, 7.976, -3.866], [0.0, 1.848, -3.866], [1.519, 7.976, -3.866], [-1.519, 6.085, -3.178], [0.0, 12.213, -3.178], [1.519, 6.085, -3.178], [3.038, 8.141, -2.462], [0.0, 8.141, -2.462], [-3.038, 8.141, -2.462], [3.038, 6.251, -1.775], [0.0, 6.251, -1.775], [-3.038, 6.251, -1.775], [3.038, 4.341, -1.445], [0.0, 4.341, -1.445], [-3.038, 4.341, -1.445], [-1.519, 3.348, -1.156], [0.0, 9.476, -1.156], [1.519, 3.348, -1.156], [-1.519, 6.604, -0.616], [0.0, 0.476, -0.616], [1.519, 6.604, -0.616], [-1.519, 2.88, 0.616], [0.0, 9.008, 0.616], [1.519, 2.88, 0.616], [-1.519, 6.136, 1.156], [0.0, 0.008, 1.156], [1.519, 6.136, 1.156], [3.038, 5.143, 1.445], [0.0, 5.143, 1.445], [-3.038, 5.143, 1.445], [-1.519, 9.361, 1.775], [0.0, 3.233, 1.775], [1.519, 9.361, 1.775], [-1.519, 7.471, 2.462], [0.0, 1.343, 2.462], [1.519, 7.471, 2.462], [-1.519, 3.399, 3.178], [0.0, 9.527, 3.178], [1.519, 3.399, 3.178], [3.038, 7.636, 3.866], [0.0, 7.636, 3.866], [-3.038, 7.636, 3.866], [3.038, 5.727, 4.196], [0.0, 5.727, 4.196], [-3.038, 5.727, 4.196], [-1.519, 4.734, 4.484], [0.0, 10.861, 4.484], [1.519, 4.734, 4.484], [-1.524, 7.997, 5.025], [0.002, 1.861, 5.017], [1.522, 7.991, 5.021], [-1.524, 4.268, 6.25], [-0.007, 10.422, 6.269], [1.523, 4.298, 6.273], [0.002, 1.384, 6.778], [1.516, 7.515, 6.792], [-1.524, 7.539, 6.801], [-0.01, 6.537, 7.046], [3.041, 6.546, 7.115], [-3.038, 6.553, 7.138], [-0.009, 4.649, 7.408], [-3.042, 4.634, 7.42], [3.041, 4.647, 7.451], [0.013, 2.726, 8.066], [1.518, 8.858, 8.082], [-1.54, 8.873, 8.108], [-1.548, 4.793, 8.773], [0.022, 10.904, 8.852], [1.525, 4.82, 8.86], [-1.516, 2.878, 9.416], [1.489, 2.926, 9.451], [0.017, 8.991, 9.508], [-0.013, 7.102, 9.72], [3.015, 7.105, 9.9], [-3.003, 7.113, 10.047], [-1.45, 6.009, 10.229], [-0.019, 12.173, 10.29], [1.439, 6.054, 10.319], [-0.034, 3.244, 10.582], [-1.544, 9.289, 10.708], [1.565, 9.209, 10.697], [-0.56, 4.531, 11.831], [2.346, 7.703, 11.912], [-2.181, 7.81, 11.883], [-0.902, 10.693, 11.933], [1.553, 9.923, 12.486], [0.084, 6.747, 12.531], [-0.002, 0.659, 12.655], [1.544, 3.787, 12.708], [-2.137, 5.88, 13.361], [2.367, 5.888, 13.482], [-0.778, 8.851, 13.522], [-0.764, 2.789, 13.527], [1.474, 8.047, 14.185], [0.13, 11.084, 14.181], [0.097, 4.993, 14.22], [-3.078, 8.016, 14.244], [2.365, 4.047, 15.091], [-2.205, 4.07, 15.03], [3.805, 7.098, 15.106], [-0.771, 7.094, 15.116], [0.056, 3.144, 15.9], [0.051, 9.272, 15.89], [1.542, 6.209, 15.885], [-3.008, 6.197, 15.891], [2.368, 8.378, 16.7], [-2.183, 8.362, 16.735], [3.775, 5.295, 16.722], [-0.793, 5.281, 16.73], [0.119, 1.334, 17.541], [0.116, 7.453, 17.538], [-3.083, 4.392, 17.542], [1.474, 4.392, 17.543], [2.373, 6.563, 18.338], [-2.18, 6.552, 18.366], [-0.792, 3.473, 18.363], [-0.774, 9.615, 18.358], [0.048, 5.626, 19.186], [0.047, 11.793, 19.193], [1.533, 8.709, 19.174], [1.574, 2.567, 19.18], [-2.204, 4.761, 19.991], [2.374, 4.761, 19.972], [-0.78, 1.657, 20.017], [-0.78, 7.795, 20.024]]}}, {"contact_face": "(110)", "contact_strains_percent": [3.1, -5.9], "area_angstrom2": 55.9, "formula": "Ga48Mo16Ni52O72", "electron_barrier_eV": 0.94, "hole_barrier_eV": 3.24, "interface_energy_J_per_m2": 2.26, "k_mesh": [4, 4, 1], "largest_force_eV_per_angstrom": 0.087, "relaxation_settled": true, "thickest_mixed_layer_angstrom": 0.0, "contact_atoms": 68, "contact_atoms_over_3.6_angstrom_from_the_semiconductors": 44, "structure_from_the_learned_potential": {"lattice_angstrom": [[4.557, 6.128, 0.0], [-4.557, 6.128, 0.0], [-0.0, 2.139, 36.745]], "species": ["Ni", "Ni", "Ni", "Ni", "Mo", "Mo", "Mo", "Mo", "Ni", "Ni", "Ni", "Ni", "Ni", "Ni", "Ni", "Ni", "O", "O", "O", "Ga", "Ga", "Ga", "O", "O", "O", "Ga", "Ga", "Ga", "O", "O", "O", "O", "O", "O", "Ga", "Ga", "Ga", "O", "O", "O", "Ga", "Ga", "Ga", "O", "O", "O", "O", "O", "O", "Ga", "Ga", "Ga", "O", "O", "O", "Ga", "Ga", "Ga", "O", "O", "O", "O", "O", "O", "Ga", "Ga", "Ga", "O", "O", "O", "Ga", "Ga", "Ga", "O", "O", "O", "O", "O", "O", "Ga", "Ga", "Ga", "O", "O", "O", "Ga", "Ga", "Ga", "O", "O", "O", "O", "O", "O", "Ga", "Ga", "Ga", "O", "O", "O", "Ga", "Ga", "Ga", "O", "O", "O", "O", "O", "O", "Ga", "Ga", "Ga", "O", "O", "O", "Ga", "Ga", "Ga", "O", "O", "O", "O", "O", "O", "Ga", "Ga", "Ga", "O", "O", "O", "Ga", "Ga", "Ga", "O", "O", "O", "Ni", "Ni", "Ni", "Ni", "Ni", "Ni", "Ni", "Ni", "Mo", "Mo", "Mo", "Mo", "Ni", "Ni", "Ni", "Ni", "Ni", "Ni", "Ni", "Ni", "Ni", "Ni", "Ni", "Ni", "Mo", "Mo", "Mo", "Mo", "Ni", "Ni", "Ni", "Ni", "Ni", "Ni", "Ni", "Ni", "Ni", "Ni", "Ni", "Ni", "Mo", "Mo", "Mo", "Mo", "Ni", "Ni", "Ni", "Ni", "Ni", "Ni", "Ni", "Ni"], "cartesian_positions_angstrom": [[-3.083, 5.153, -14.277], [0.071, 8.185, -14.257], [1.459, 5.127, -14.253], [0.11, 2.088, -14.229], [3.796, 6.054, -13.503], [-0.78, 5.991, -13.326], [-2.18, 3.015, -13.38], [-2.193, 9.137, -13.367], [1.463, 6.989, -12.716], [0.073, 10.018, -12.685], [-3.096, 6.994, -12.532], [0.126, 3.844, -12.523], [2.408, 4.908, -11.912], [-2.382, 4.812, -11.856], [-0.761, 7.877, -11.857], [-0.818, 1.632, -11.84], [-0.047, 6.387, -10.758], [-3.019, 6.287, -10.715], [3.028, 6.333, -10.709], [1.483, 3.408, -10.319], [0.081, 9.628, -10.301], [-1.556, 3.433, -10.168], [-1.497, 8.51, -10.007], [-0.031, 2.328, -9.917], [1.506, 8.526, -9.761], [1.468, 6.622, -9.502], [-1.508, 6.602, -9.448], [0.012, 0.433, -9.422], [1.489, 4.692, -8.88], [0.003, 10.823, -8.857], [-1.506, 4.708, -8.793], [-3.033, 6.757, -8.113], [3.034, 6.734, -8.11], [-0.006, 6.756, -8.099], [3.022, 4.837, -7.438], [0.001, 4.84, -7.417], [-3.028, 4.834, -7.388], [-1.521, 9.058, -7.173], [-0.008, 2.925, -7.145], [1.528, 9.07, -7.071], [3.038, 8.065, -6.788], [-3.04, 8.096, -6.791], [0.001, 8.096, -6.791], [-1.513, 5.226, -6.258], [-0.008, 11.327, -6.28], [1.518, 5.191, -6.278], [3.041, 7.596, -5.027], [-0.004, 7.612, -5.033], [-3.038, 7.614, -5.036], [-1.519, 4.751, -4.484], [0.0, 10.878, -4.484], [1.519, 4.751, -4.484], [-1.519, 9.885, -4.196], [0.0, 3.757, -4.196], [1.519, 9.885, -4.196], [-1.519, 7.976, -3.866], [0.0, 1.848, -3.866], [1.519, 7.976, -3.866], [-1.519, 6.085, -3.178], [0.0, 12.213, -3.178], [1.519, 6.085, -3.178], [3.038, 8.141, -2.462], [0.0, 8.141, -2.462], [-3.038, 8.141, -2.462], [3.038, 6.251, -1.775], [0.0, 6.251, -1.775], [-3.038, 6.251, -1.775], [3.038, 4.341, -1.445], [0.0, 4.341, -1.445], [-3.038, 4.341, -1.445], [-1.519, 3.348, -1.156], [0.0, 9.476, -1.156], [1.519, 3.348, -1.156], [-1.519, 6.604, -0.616], [0.0, 0.476, -0.616], [1.519, 6.604, -0.616], [-1.519, 2.88, 0.616], [0.0, 9.008, 0.616], [1.519, 2.88, 0.616], [-1.519, 6.136, 1.156], [0.0, 0.008, 1.156], [1.519, 6.136, 1.156], [3.038, 5.143, 1.445], [0.0, 5.143, 1.445], [-3.038, 5.143, 1.445], [-1.519, 9.361, 1.775], [0.0, 3.233, 1.775], [1.519, 9.361, 1.775], [-1.519, 7.471, 2.462], [0.0, 1.343, 2.462], [1.519, 7.471, 2.462], [-1.519, 3.399, 3.178], [0.0, 9.527, 3.178], [1.519, 3.399, 3.178], [3.038, 7.636, 3.866], [0.0, 7.636, 3.866], [-3.038, 7.636, 3.866], [3.038, 5.727, 4.196], [0.0, 5.727, 4.196], [-3.038, 5.727, 4.196], [-1.519, 4.734, 4.484], [0.0, 10.861, 4.484], [1.519, 4.734, 4.484], [-1.516, 8.017, 5.028], [-0.003, 1.874, 5.032], [1.52, 7.999, 5.037], [-1.513, 4.259, 6.258], [-0.007, 10.414, 6.28], [1.52, 4.296, 6.278], [0.003, 1.389, 6.79], [1.52, 7.516, 6.792], [-1.517, 7.546, 6.789], [-3.028, 6.542, 7.068], [-0.005, 6.56, 7.147], [3.038, 6.554, 7.172], [-3.027, 4.65, 7.387], [0.002, 4.644, 7.417], [3.024, 4.647, 7.44], [-0.005, 2.73, 8.094], [-1.521, 8.877, 8.11], [1.525, 8.855, 8.114], [-1.505, 4.775, 8.792], [0.005, 10.918, 8.857], [1.489, 4.795, 8.881], [0.013, 9.054, 9.425], [-1.506, 2.883, 9.448], [1.469, 2.862, 9.502], [-3.049, 7.084, 9.759], [-0.03, 7.156, 9.928], [3.061, 7.103, 10.009], [-1.557, 6.05, 10.165], [0.08, 12.116, 10.297], [1.486, 6.074, 10.319], [-1.528, 9.279, 10.708], [1.541, 9.326, 10.718], [-0.043, 3.094, 10.747], [-0.81, 7.855, 11.839], [-0.759, 1.618, 11.86], [-2.374, 4.672, 11.858], [2.412, 4.575, 11.913], [0.125, 5.637, 12.529], [1.464, 8.622, 12.537], [0.074, 11.723, 12.681], [1.464, 2.5, 12.727], [2.365, 6.477, 13.363], [-2.18, 6.472, 13.379], [-0.781, 3.49, 13.345], [-0.763, 9.557, 13.51], [0.11, 7.398, 14.228], [1.462, 4.362, 14.256], [0.071, 1.299, 14.258], [-3.084, 4.335, 14.277], [3.782, 5.285, 15.1], [-0.784, 5.271, 15.067], [-2.221, 8.319, 15.108], [2.353, 8.34, 15.026], [-3.086, 6.172, 15.894], [1.475, 6.186, 15.9], [0.069, 3.122, 15.879], [0.081, 9.226, 15.909], [-2.191, 3.999, 16.726], [2.355, 4.01, 16.725], [3.741, 7.087, 16.723], [-0.815, 7.061, 16.733], [-3.1, 7.974, 17.542], [1.468, 7.971, 17.545], [0.083, 11.038, 17.543], [0.09, 4.908, 17.541], [-0.77, 8.875, 18.367], [-0.77, 2.752, 18.379], [-2.238, 5.811, 18.374], [2.326, 5.811, 18.374], [1.457, 9.78, 19.205], [1.467, 3.655, 19.202], [0.082, 0.588, 19.203], [0.089, 6.718, 19.206], [2.355, 7.616, 20.021], [-2.191, 7.627, 20.019], [-0.816, 10.664, 20.028], [-0.815, 4.564, 20.019], [-3.085, 5.455, 20.851], [1.476, 5.44, 20.847], [0.07, 8.503, 20.868], [0.081, 2.4, 20.838], [-0.784, 6.358, 21.681], [3.783, 6.341, 21.644], [-2.222, 3.304, 21.643], [2.355, 3.281, 21.725]]}, "structure_relaxed_in_r2scan": {"lattice_angstrom": [[4.557, 6.128, 0.0], [-4.557, 6.128, 0.0], [0.004, 2.182, 36.804]], "species": ["Ni", "Ni", "Ni", "Ni", "Mo", "Mo", "Mo", "Mo", "Ni", "Ni", "Ni", "Ni", "Ni", "Ni", "Ni", "Ni", "O", "O", "O", "Ga", "Ga", "Ga", "O", "O", "O", "Ga", "Ga", "Ga", "O", "O", "O", "O", "O", "O", "Ga", "Ga", "Ga", "O", "O", "O", "Ga", "Ga", "Ga", "O", "O", "O", "O", "O", "O", "Ga", "Ga", "Ga", "O", "O", "O", "Ga", "Ga", "Ga", "O", "O", "O", "O", "O", "O", "Ga", "Ga", "Ga", "O", "O", "O", "Ga", "Ga", "Ga", "O", "O", "O", "O", "O", "O", "Ga", "Ga", "Ga", "O", "O", "O", "Ga", "Ga", "Ga", "O", "O", "O", "O", "O", "O", "Ga", "Ga", "Ga", "O", "O", "O", "Ga", "Ga", "Ga", "O", "O", "O", "O", "O", "O", "Ga", "Ga", "Ga", "O", "O", "O", "Ga", "Ga", "Ga", "O", "O", "O", "O", "O", "O", "Ga", "Ga", "Ga", "O", "O", "O", "Ga", "Ga", "Ga", "O", "O", "O", "Ni", "Ni", "Ni", "Ni", "Ni", "Ni", "Ni", "Ni", "Mo", "Mo", "Mo", "Mo", "Ni", "Ni", "Ni", "Ni", "Ni", "Ni", "Ni", "Ni", "Ni", "Ni", "Ni", "Ni", "Mo", "Mo", "Mo", "Mo", "Ni", "Ni", "Ni", "Ni", "Ni", "Ni", "Ni", "Ni", "Ni", "Ni", "Ni", "Ni", "Mo", "Mo", "Mo", "Mo", "Ni", "Ni", "Ni", "Ni", "Ni", "Ni", "Ni", "Ni"], "cartesian_positions_angstrom": [[-3.074, 5.1, -14.324], [0.049, 8.156, -14.308], [1.478, 5.096, -14.318], [0.093, 2.065, -14.248], [3.806, 6.031, -13.538], [-0.785, 5.964, -13.422], [-2.181, 2.984, -13.413], [-2.194, 9.118, -13.382], [1.503, 6.95, -12.782], [0.063, 9.979, -12.72], [-3.054, 6.959, -12.577], [0.107, 3.851, -12.542], [2.438, 4.837, -11.936], [-2.42, 4.78, -11.893], [-0.722, 7.77, -11.908], [-0.785, 1.598, -11.866], [-0.03, 6.39, -10.668], [-3.017, 6.277, -10.709], [3.016, 6.362, -10.711], [1.489, 3.433, -10.31], [0.041, 9.612, -10.313], [-1.552, 3.453, -10.184], [-1.508, 8.502, -9.988], [-0.028, 2.334, -9.941], [1.504, 8.563, -9.742], [1.473, 6.656, -9.489], [-1.508, 6.611, -9.447], [0.012, 0.438, -9.444], [1.5, 4.709, -8.843], [-0.006, 10.834, -8.857], [-1.508, 4.716, -8.778], [-3.041, 6.768, -8.107], [3.037, 6.756, -8.103], [-0.004, 6.769, -8.062], [3.019, 4.853, -7.451], [0.007, 4.865, -7.419], [-3.03, 4.85, -7.402], [-1.523, 9.075, -7.141], [-0.006, 2.945, -7.125], [1.526, 9.091, -7.046], [3.038, 8.087, -6.793], [-3.041, 8.107, -6.796], [0.0, 8.114, -6.784], [-1.516, 5.226, -6.249], [-0.009, 11.327, -6.274], [1.523, 5.2, -6.261], [3.042, 7.617, -5.023], [-0.003, 7.628, -5.02], [-3.039, 7.629, -5.031], [-1.519, 4.751, -4.484], [0.0, 10.878, -4.484], [1.519, 4.751, -4.484], [-1.519, 9.885, -4.196], [0.0, 3.757, -4.196], [1.519, 9.885, -4.196], [-1.519, 7.976, -3.866], [0.0, 1.848, -3.866], [1.519, 7.976, -3.866], [-1.519, 6.085, -3.178], [0.0, 12.213, -3.178], [1.519, 6.085, -3.178], [3.038, 8.141, -2.462], [0.0, 8.141, -2.462], [-3.038, 8.141, -2.462], [3.038, 6.251, -1.775], [0.0, 6.251, -1.775], [-3.038, 6.251, -1.775], [3.038, 4.341, -1.445], [0.0, 4.341, -1.445], [-3.038, 4.341, -1.445], [-1.519, 3.348, -1.156], [0.0, 9.476, -1.156], [1.519, 3.348, -1.156], [-1.519, 6.604, -0.616], [0.0, 0.476, -0.616], [1.519, 6.604, -0.616], [-1.519, 2.88, 0.616], [0.0, 9.008, 0.616], [1.519, 2.88, 0.616], [-1.519, 6.136, 1.156], [0.0, 0.008, 1.156], [1.519, 6.136, 1.156], [3.038, 5.143, 1.445], [0.0, 5.143, 1.445], [-3.038, 5.143, 1.445], [-1.519, 9.361, 1.775], [0.0, 3.233, 1.775], [1.519, 9.361, 1.775], [-1.519, 7.471, 2.462], [0.0, 1.343, 2.462], [1.519, 7.471, 2.462], [-1.519, 3.399, 3.178], [0.0, 9.527, 3.178], [1.519, 3.399, 3.178], [3.038, 7.636, 3.866], [0.0, 7.636, 3.866], [-3.038, 7.636, 3.866], [3.038, 5.727, 4.196], [0.0, 5.727, 4.196], [-3.038, 5.727, 4.196], [-1.519, 4.734, 4.484], [0.0, 10.861, 4.484], [1.519, 4.734, 4.484], [-1.516, 7.994, 5.023], [-0.003, 1.854, 5.02], [1.519, 7.981, 5.03], [-1.516, 4.256, 6.248], [-0.009, 10.41, 6.273], [1.523, 4.282, 6.26], [0.001, 1.366, 6.784], [1.517, 7.501, 6.795], [-1.519, 7.521, 6.792], [-3.031, 6.517, 7.044], [-0.005, 6.535, 7.124], [3.035, 6.533, 7.14], [-3.029, 4.63, 7.4], [0.008, 4.615, 7.418], [3.02, 4.627, 7.45], [-0.003, 2.711, 8.062], [-1.519, 8.852, 8.101], [1.518, 8.84, 8.105], [-1.507, 4.764, 8.777], [-0.004, 10.9, 8.855], [1.501, 4.771, 8.842], [0.014, 9.04, 9.441], [-1.506, 2.868, 9.446], [1.475, 2.824, 9.488], [-3.051, 7.044, 9.74], [-0.026, 7.144, 9.938], [3.052, 7.104, 9.986], [-1.55, 6.026, 10.183], [0.044, 12.122, 10.311], [1.491, 6.045, 10.31], [-1.538, 9.243, 10.709], [1.542, 9.328, 10.706], [-0.028, 3.088, 10.668], [-0.781, 7.876, 11.862], [-0.721, 1.702, 11.904], [-2.418, 4.696, 11.889], [2.441, 4.638, 11.933], [0.111, 5.625, 12.538], [1.506, 8.644, 12.573], [0.067, 11.75, 12.716], [1.507, 2.523, 12.777], [2.367, 6.484, 13.379], [-2.177, 6.49, 13.41], [-0.78, 3.51, 13.416], [-0.748, 9.571, 13.533], [0.097, 7.409, 14.244], [1.482, 4.378, 14.313], [0.052, 1.318, 14.304], [-3.071, 4.373, 14.319], [3.785, 5.302, 15.124], [-0.776, 5.297, 15.096], [-2.23, 8.337, 15.13], [2.325, 8.357, 15.051], [-3.087, 6.193, 15.921], [1.48, 6.203, 15.929], [0.065, 3.138, 15.907], [0.072, 9.239, 15.932], [-2.19, 4.022, 16.742], [2.366, 4.028, 16.754], [3.726, 7.109, 16.75], [-0.822, 7.09, 16.772], [-3.098, 7.99, 17.571], [1.468, 7.997, 17.571], [0.074, 11.058, 17.574], [0.077, 4.929, 17.57], [-0.776, 8.887, 18.405], [-0.776, 2.767, 18.394], [-2.235, 5.827, 18.4], [2.308, 5.827, 18.4], [1.459, 9.791, 19.228], [1.468, 3.657, 19.228], [0.074, 0.595, 19.225], [0.077, 6.724, 19.229], [2.366, 7.626, 20.045], [-2.19, 7.632, 20.057], [-0.832, 10.673, 20.048], [-0.822, 4.564, 20.027], [-3.087, 5.461, 20.878], [1.48, 5.451, 20.87], [0.065, 8.516, 20.892], [0.073, 2.415, 20.867], [-0.776, 6.357, 21.702], [3.785, 6.352, 21.675], [-2.229, 3.318, 21.669], [2.325, 3.298, 21.748]]}}], "notes_on_the_results": {"notes": ["the valence edge is the highest level on the k-mesh, without spin–orbit coupling, so the gap and the hole barrier may be a little over this method's converged values"]}, "run_times": ["structure search with the learned potential PET-MAD, 4 runs (180 to 248 atoms): 892 to 1,267 s each on 16 vCPUs (AMD EPYC).", "r²SCAN relaxation, 4 runs (180 to 248 atoms): 568 to 853 s each on 16 vCPUs (Intel Xeon).", "r²SCAN single point (248 atoms): 2,534 s on 16 vCPUs (Intel Xeon).", "r²SCAN single point, 3 runs (180 to 198 atoms): 335 to 591 s each on 16 vCPUs (Intel Xeon)."]}